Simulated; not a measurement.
{"formula": "YNpCl6", "space_group": "C2", "property": "electric field gradients and quadrupole couplings", "method": {"name": "r²SCAN+rVV10", "program": "dft", "known_error": "In our tests on 74 crystals, none a known magnet or with a U, 83 quadrupole couplings lay typically 10% from the measured ones, but small ones can be far off, and in four salts with nearly degenerate d orbitals Fe's Mössbauer splittings were mostly 1.6 to 3 times too large."}, "notes": ["The gradients are for atoms at rest. Vzz is the tensor's principal value of largest size. A coupling is the size of eQVzz/h, for the isotope's tabulated quadrupole moment Q (Stone, IAEA, INDC(NDS)-0833, 2021). A site's number counts its element's sites in the structure's order.", "Spin–orbit coupling is left out, which can move the gradients at and beside Np. In our tests it moved some heavy elements' by next to nothing, and Bi's in Bi₂Se₃ by over half.", "The gradients are those of the magnetic state, whose order, uneven filling of the orbitals or slight distortion can give a site a gradient or an asymmetry that the structure's symmetry forbids. Where it makes a site's atoms differ, the largest is given. An NQR line leaves out the hyperfine field of that order, which would split it.", "The remaining notes are on the crystal's structure and ground state.", "A partly filled 5f shell has several states in r²SCAN, and a calculation can end in one that is up to 0.1 eV per atom above the lowest, with another gap and another ranking of the magnetic orders.", "The ground state's moments on neptunium are the spins alone, without the orbital moments that spin–orbit coupling brings. The real moments on neptunium, and their order, may be quite different, or they may vanish.", "r²SCAN puts the filled 5f levels of neptunium too high and the empty ones too low, so the real gap may be much wider than r²SCAN's, as it was by 1.5 to 2 eV in our tests of three dioxides.", "With spin–orbit coupling a gap in r²SCAN+rVV10 is usually too narrow, so it needn't be nearer the real one than the gap without.", "r²SCAN+rVV10 can choose the wrong magnetic order, or give one to a crystal that really has none."], "caution": "Some of these results are doubtful; see the notes after them.", "values": {"sites": {"Y": {"Vzz_1e21_V_per_m2": 1.72, "asymmetry": 0.1}, "Np": {"Vzz_1e21_V_per_m2": null}, "Cl1": {"Vzz_1e21_V_per_m2": -3.78, "asymmetry": 0.46, "Vzz_axis": "at 88° to its shortest bond (to Y)", "isotope": "35Cl", "quadrupole_coupling_size_MHz": 7.46, "highest_NQR_line_MHz": 3.86}, "Cl2": {"Vzz_1e21_V_per_m2": -3.69, "asymmetry": 0.61, "Vzz_axis": "at 86° to its shortest bond (to Y)", "isotope": "35Cl", "quadrupole_coupling_size_MHz": 7.28, "highest_NQR_line_MHz": 3.86}, "Cl3": {"Vzz_1e21_V_per_m2": -3.63, "asymmetry": 0.47, "Vzz_axis": "at 87° to its shortest bond (to Y)", "isotope": "35Cl", "quadrupole_coupling_size_MHz": 7.16, "highest_NQR_line_MHz": 3.71}}}, "structure": {"cell": {"a": 6.962, "b": 12.316, "c": 6.273, "beta": 111.9}, "sites": [["Y", "2a", 0, 0, 0], ["Np", "2a", 0, 0.3282, 0], ["Cl", "4c", 0.2222, 0.1583, 0.2589], ["Cl", "4c", 0.2381, 0.9901, 0.7572], ["Cl", "4c", 0.2488, 0.3477, 0.7476]], "relaxed_in": "r²SCAN+rVV10", "starting_structure": "a calculated one from the Open Quantum Materials Database"}, "ground_state": {"method": "r²SCAN+rVV10", "program": "dft", "energy_above_hull_meV_per_atom": 88, "magnetic_order": "ferromagnetic", "kind_of_order_is_decided_in_this_method": false}, "notes_on_the_results": {"notes": ["In 10²¹ V/m², Vzz comes out as +17.0 (asymmetry 0.89) at Np. That isn't given as a value, since the f shell may be partly filled, and this calculation can't be relied on for which of its orbitals are filled.", "By Löwdin's projections, Cl1's p orbital along the axis of Vzz holds 1.85 electrons, and the two across it 1.78 each on average; Cl2's p orbital along the axis of Vzz holds 1.85 electrons, and the two across it 1.78 each on average; Cl3's p orbital along the axis of Vzz holds 1.86 electrons, and the two across it 1.78 each on average. These counts move charge from anions to cations, so they compare only between sites with like neighbours, and to about 0.03 electron. In our tests an imbalance of under 0.2 electron followed the gradient poorly.", "Where the asymmetry is near 1, Vzz's sign and axis say little.", "The remaining notes are on the crystal's structure and ground state.", "The magnetic order is undecided, since the lowest states are too close to rank with confidence."]}, "run_times": {"this_property": ["r²SCAN+rVV10 single point with electric field gradients (8 atoms, 180 k-points, spin-polarised): 2.9 min on 16 vCPUs (Intel Xeon).", "r²SCAN+rVV10 single point (8 atoms, 180 k-points, spin-polarised): 4.8 min on 16 vCPUs (Intel Xeon).", "Together these used 2.0 vCPU-hours."]}}